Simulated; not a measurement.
{"subject": "Segregation of H to the coincidence interface of Rh(111) with N-terminated WC-type TaN(0001)", "series": ["Guests at the coincidence interface of Rh(111) with N-terminated WC-type TaN(0001), in which the guest changes", "H at the interfaces of Rh (fcc), in which the other material or the faces that meet changes"], "method": "Plane-wave PAW r²SCAN, at a cutoff of 510 eV, with no spin–orbit coupling, zero-point energy or entropy. The periodic cell has 187 sites and one guest for every 1.00 nm² of the interface, 10.7 Å from its images. Its size is fixed, and its second interface, whose atoms are held, is 12.8 Å away across the Rh. The learned potential PET-MAD proposed forms at the interface from 72 starts. r²SCAN relaxed 9 of those forms, mostly the likeliest to be lowest. The perfect crystal, in a cell of 108 sites, was searched likewise. The starts had the guest both on sites and in holes, and an atom that it replaces goes to the perfect crystal. A guest beside a vacancy wasn't tried, and a large one may lie lower there. Nor was it tried on the sites of the TaN or inside that, where it may lie lower. Relaxations ran to 0.015 eV/Å, looser than the program's default, on 4 k-points with a Gaussian smearing of 0.25 eV. Each energy is a single point on 25 k-points, at a smearing of 0.15 eV, with a search for lower electronic states, extrapolated to no smearing. In those the program solves a few k-points and interpolates to the rest, which isn't its default, and the search's trials take a coarser mesh. The other cells' meshes are about as dense. The other methods are such single points on r²SCAN's lowest structures, scaled to their own volume of Rh: PBEsol (480 eV, lengths × 0.9943) and RPBE (480 eV, lengths × 1.0142). Neighbours are an element's atoms up to 1.25 times as far as its nearest. A segregation energy is a form's energy less that of the guest's lowest form in the perfect crystal, so a negative one means that the interface binds it. Whether the guest would dissolve or precipitate isn't tested.", "known_errors": "In our tests on 6 cases at interfaces, twice the area moved the lowest segregation energy by 0.04 eV on average (8% of the mean size, and at most 0.11 eV), and the change in the work of separation by 0.07 eV on average (8% of the mean size, and at most 0.18 eV). Harder searches on other potentials found a form over 0.05 eV lower, in the bulk or at the interface, in none of 20 random cases, and on the faces in 4 of 20. None of those tests had a compound wire or SiO2. ", "lab_check": "Too few measurements could be compared to pass or fail our segregation energies at interfaces. Against the only one, a loosely measured enthalpy at Al's interface with Al₂O₃, r²SCAN bound the guest too weakly, by 57% of the measured size.", "clean_interface": {"method": "r²SCAN", "surface_cells_of_wire_and_partner": [16, 13], "angle_between_their_shortest_lattice_vectors_deg": 13.9, "wire_strain_percent": 0, "partner_principal_strains_percent": [1.5, 1.5], "wire_thickness_A": 12.8, "partner_thickness_A": 10.0, "wire_atoms_in_a_full_layer": 16, "wire_atoms_added_at_the_interface": 0, "wires_outer_layers": [{"atoms": 16, "spacing_from_the_partners_first_layer_A": 1.81}], "pairs_across_the_interface": {"Rh-N": {"shortest_A": 1.97, "within_2.56_A": {"pairs_per_nm2": 19.0, "mean_A": 2.11}}, "Rh-Ta": {"shortest_A": 2.96, "within_3.74_A": {"pairs_per_nm2": 33.0, "mean_A": 3.38}}}, "work_of_separation_J_m2": 2.57, "work_of_parting_one_layer_within_the_wire_J_m2": 4.37, "found_by": "learned potentials' searches over translations and the number of the wire's atoms, with the lowest forms relaxed in r²SCAN. The orientation and termination were chosen, and the interface was kept sharp."}, "in_the_perfect_crystal": [{"form": "interstitial", "r²SCAN": {"nearest_site_of_the_clean_cell_A": 1.9, "guest_to_neighbours_A": {"Rh": [1.94, 1.94, 1.94, 1.94, 1.94, 1.94]}, "guest_Voronoi_volume_A3": 7.3, "largest_move_of_the_host_A": 0.04, "guest_Bader_charge_e": -0.1}}, {"form": "interstitial", "r²SCAN": {"nearest_site_of_the_clean_cell_A": 1.64, "guest_to_neighbours_A": {"Rh": [1.74, 1.74, 1.74, 1.74]}, "guest_Voronoi_volume_A3": 8.3, "largest_move_of_the_host_A": 0.1, "guest_Bader_charge_e": -0.18, "above_the_lowest_eV": 0.24}}], "at_the_interface": [{"form": "in place of Rh, 2.2 Å from the plane", "such_places_per_nm2": 3.0, "r²SCAN": {"site_without_the_guest": {"neighbours": "1 N at a mean 2.15 Å and 9 Rh at a mean 2.67 Å", "Voronoi_volume_A3": 13.0}, "guest_off_that_site_A": 1.22, "guest_to_neighbours_A": {"Rh": [1.8, 1.8, 1.82]}, "guest_Voronoi_volume_A3": 11.8, "largest_move_of_the_host_A": 0.2, "guest_Bader_charge_e": -0.12, "segregation_energy_eV": -0.19}}, {"form": "interstitial, 2.0 Å from the plane", "such_places_per_nm2": 3.0, "r²SCAN": {"nearest_site_of_the_clean_cell_A": 1.83, "guest_to_neighbours_A": {"Rh": [1.88, 1.91, 1.91, 1.97, 2.03, 2.07]}, "guest_Voronoi_volume_A3": 7.5, "largest_move_of_the_host_A": 0.06, "guest_Bader_charge_e": -0.11, "segregation_energy_eV": -0.06}}, {"form": "interstitial, 1.9 Å from the plane", "such_places_per_nm2": 3.0, "r²SCAN": {"nearest_site_of_the_clean_cell_A": 1.83, "guest_to_neighbours_A": {"Rh": [1.86, 1.89, 1.93, 1.98, 1.99, 2.06]}, "guest_Voronoi_volume_A3": 7.4, "largest_move_of_the_host_A": 0.07, "guest_Bader_charge_e": -0.1, "segregation_energy_eV": -0.02}}, {"form": "interstitial, 1.9 Å from the plane", "such_places_per_nm2": 3.0, "r²SCAN": {"nearest_site_of_the_clean_cell_A": 1.79, "guest_to_neighbours_A": {"Rh": [1.84, 1.9, 1.93, 1.95, 1.98, 2.07]}, "guest_Voronoi_volume_A3": 7.4, "largest_move_of_the_host_A": 0.07, "guest_Bader_charge_e": -0.08, "segregation_energy_eV": -0.02}}, {"form": "interstitial, 2.0 Å from the plane", "such_places_per_nm2": 3.0, "r²SCAN": {"nearest_site_of_the_clean_cell_A": 1.84, "guest_to_neighbours_A": {"Rh": [1.89, 1.9, 1.93, 1.95, 1.98, 1.99]}, "guest_Voronoi_volume_A3": 7.3, "largest_move_of_the_host_A": 0.06, "guest_Bader_charge_e": -0.09, "segregation_energy_eV": -0.01}}, {"form": "interstitial, 1.9 Å from the plane", "such_places_per_nm2": 1.0, "r²SCAN": {"nearest_site_of_the_clean_cell_A": 1.84, "guest_to_neighbours_A": {"Rh": [1.9, 1.9, 1.9, 1.98, 1.98, 1.98]}, "guest_Voronoi_volume_A3": 7.3, "largest_move_of_the_host_A": 0.06, "guest_Bader_charge_e": -0.08, "segregation_energy_eV": 0.0}}], "lowest_form": {"segregation_energy_eV": {"r²SCAN": -0.19, "RPBE": -0.25}, "agreement": "The methods agree on the sign. In r²SCAN and RPBE the interface binds the guest. They span 0.06 eV, or 24% of the largest."}, "cohesion": {"method": "The cell is parted between its two materials by 13 Å of vacuum, with a dipole correction, and relaxed. The change in the work of separation is the guest's energy on the faces less that in its lowest form at the interface (Rice and Wang's measure), so a positive one strengthens it and a negative one embrittles it. This is ideal brittle parting, with no plasticity, and it matters only as far as the guest gathers there. r²SCAN relaxed 4 of the potential's forms on the faces. The two materials stay joined at the cell's second interface.", "lab_check": "This sort missed its lab check, of the sign of a guest's effect on adhesion. With the guest in the lowest form that counted on either face, r²SCAN (in some cases r²SCAN+rVV10) had the right sign in 12 of 13 cases where it lowers a measured adhesion, and in 6 of 11 where it raises one (3 of 11 before we found values on oxides' faces unsound, and stopped counting them). With the guest kept on the wire's face those were 9 of 13 and 9 of 11. Most of the measurements are loose, and a bare face can be far more reactive than a real one.", "doubts": ["Some of these results are doubtful; see the notes after them."], "with_the_guest_on_the_face_of_the_wire": {"form": "added, 1.0 Å beyond the outermost plane of the face of Rh", "r²SCAN": {"guest_to_neighbours_A": {"Rh": [1.84, 1.84, 1.85]}, "largest_move_of_the_host_A": 0.05, "guest_Bader_charge_e": -0.19, "change_in_work_function_eV": 0.02, "segregation_energy_eV": -0.87}, "change_in_work_of_separation_eV_per_guest": {"r²SCAN": -0.68, "RPBE": -0.51}, "at_this_coverage": {"r²SCAN": {"J_m2": -0.11, "percent_of_the_clean_work": -4.2}}, "agreement": "The methods agree on the sign. In r²SCAN and RPBE it lowers the work of this parting, which isn't the easiest. They span 0.17 eV, or 25% of the largest."}, "with_the_guest_on_the_face_of_the_other_material": {"form": "added, 1.1 Å beyond the outermost plane of the face of TaN", "r²SCAN": {"guest_to_neighbours_A": {"N": [1.02]}, "largest_move_of_the_host_A": 0.1, "guest_Bader_charge_e": 0.43, "change_in_work_function_eV": -0.3, "segregation_energy_eV": -1.51}, "change_in_work_of_separation_eV_per_guest": {"r²SCAN": -1.32, "RPBE": -1.11}, "at_this_coverage": {"r²SCAN": {"J_m2": -0.21, "percent_of_the_clean_work": -8.2}}, "agreement": "The methods agree on the sign. In r²SCAN and RPBE it lowers the work of separation of the interface. They span 0.21 eV, or 16% of the largest."}, "notes_on_the_results": {"doubts": ["In r²SCAN, on the faces, the cell without the guest is magnetic, which may be an artefact.", "So its faces are metastable, and the value of a guest that disturbs them is unsure by up to about 0.6 eV."]}}, "structure": {"about": "The lowest form at the interface, relaxed in r²SCAN, in Å, from the guest outwards. The interface is normal to z.", "cell": [[10.749, 0.0, 0.0], [-5.375, 9.309, 0.0], [-5.375, 3.103, 22.718]], "atoms": "H 0.00 0.00 0.00; Rh -0.01 -1.58 -0.87; Rh -1.34 0.80 -0.91; Rh 1.38 0.76 -0.90; Rh -2.64 0.14 1.25; Rh 1.19 -2.29 1.37; Rh 1.39 2.27 1.24; Rh -1.25 2.36 1.32; Rh -1.47 -2.28 1.27; Rh 2.75 -0.05 1.26; Rh 0.03 3.10 -0.92; Rh 2.68 -1.58 -0.90; Rh -2.72 -1.52 -0.91; N 0.39 -1.40 3.03; Rh 0.00 1.54 -3.12; Rh -1.33 -0.79 -3.12; Rh 1.35 -0.79 -3.11; N -1.75 0.78 3.00; N 1.19 1.52 3.06; Rh 1.33 -3.87 -0.91; Rh -4.01 0.81 -0.95; Rh -2.66 3.13 -0.92; Rh -1.37 -3.86 -0.94; Rh 2.69 3.09 -0.96; Rh 4.04 0.77 -0.95; Rh -2.68 1.53 -3.14; Rh 0.02 -3.12 -3.13; Rh 2.69 1.54 -3.15; Ta -1.30 -0.89 4.17; Ta 1.57 -0.17 4.20; N -2.54 -2.13 3.03; N 3.24 -0.60 3.09; Ta -0.49 1.98 4.20; N -0.89 3.64 2.99; Rh 0.00 4.64 1.28; Rh -4.06 -2.25 1.34; Rh -4.02 2.42 1.20; Rh 4.06 -2.33 1.29; Rh -1.33 3.86 -3.11; Rh 1.35 3.87 -3.12; Rh -4.03 -0.80 -3.12; Rh 4.03 -0.80 -3.12; Rh 2.70 -3.12 -3.10; Rh -2.68 -3.11 -3.13; N 2.42 -3.51 3.03; Ta 0.78 -3.03 4.24; Rh 0.02 -0.03 -5.30; Rh -5.32 0.08 1.24; Ta -3.36 1.24 4.23; Ta 2.40 2.71 4.24; N -4.66 0.07 3.11; Rh -2.73 4.73 1.31; Rh 5.37 -1.54 -0.92; Rh 4.03 -3.88 -0.93; N -3.82 2.90 3.11; N 2.04 4.37 3.10; N 0.34 -1.34 5.71; Rh -1.33 2.30 -5.32; Rh -2.68 -0.03 -5.31; Rh 1.36 2.30 -5.33; Rh -1.33 -2.36 -5.31; Rh 1.37 -2.36 -5.32; Rh 2.71 -0.04 -5.33; N -1.72 0.79 5.70; N 1.15 1.52 5.71; Ta -2.12 -3.73 4.24; Ta 3.66 -2.31 4.22; Ta -4.20 -1.61 4.23; Rh -5.37 3.11 -0.96; Rh -4.01 3.86 -3.13; Rh -5.37 1.53 -3.14; Ta -2.54 4.12 4.22; Ta 0.34 4.86 4.22; N -2.54 -2.07 5.71; N 3.24 -0.64 5.72; N 5.32 -2.78 2.99; N -0.90 3.66 5.70; Rh 5.38 -3.12 -3.11; Rh -4.02 2.30 -5.33; Rh 4.04 2.29 -5.33; Rh 0.02 -4.69 -5.32; Rh 4.05 -2.36 -5.33; N 2.43 -3.49 5.71; Rh -6.71 2.33 1.18; Ta -1.31 -0.87 7.12; Ta 1.58 -0.15 7.12; Rh -5.46 4.69 1.21; N -4.61 0.06 5.73; Ta -0.49 2.00 7.12; N -3.78 2.94 5.73; Rh 5.38 -0.03 -5.32; Rh 2.71 -4.68 -5.33; Ta -6.28 0.54 4.25; Rh -1.34 0.72 -7.49; Rh 0.03 -1.58 -7.49; Rh 1.35 0.75 -7.51; Ta -5.43 3.41 4.26; N -6.68 2.23 3.14; Ta 0.76 -3.01 7.13; Rh 6.70 -3.87 -0.92; Ta -3.37 1.27 7.12; Ta 2.40 2.72 7.12; Rh -2.65 -1.62 -7.49; Rh 0.00 3.06 -7.52; Rh 2.71 -1.58 -7.51; N 5.31 -2.79 5.70; N -5.82 5.04 3.13; Ta 3.65 -2.30 7.13; Rh -6.70 3.87 -3.14; Ta -4.20 -1.59 7.13; Rh -2.69 3.04 -7.51; Rh -4.03 0.70 -7.50; Rh -1.29 -3.93 -7.51; Rh 2.70 3.07 -7.54; Rh 4.04 0.72 -7.54; Rh 1.39 -3.91 -7.52; Ta -2.55 4.15 7.13; Ta 0.34 4.86 7.13; N 0.34 -1.33 8.54; N 1.15 1.54 8.52; N -1.73 0.80 8.54; Rh 6.73 -2.36 -5.32; Rh 5.39 -4.69 -5.33; N -6.69 2.23 5.74; N 3.23 -0.63 8.53; N -2.54 -2.05 8.54; N -0.90 3.68 8.55; Rh 4.05 -3.93 -7.51; Rh 5.40 -1.63 -7.52; Rh -8.11 4.64 1.23; Ta -6.27 0.56 7.13; N 2.42 -3.48 8.55; Ta -5.44 3.43 7.13; N -5.84 5.10 5.74; N -4.62 0.07 8.52; Rh -5.34 3.05 -7.53; Rh -1.32 -0.85 -9.64; N -3.78 2.95 8.53; Rh -0.07 1.52 -9.68; Rh 1.38 -0.74 -9.68; Ta 1.56 -0.12 10.01; Rh -2.75 1.43 -9.68; Rh 0.12 -3.11 -9.68; Ta -1.32 -0.85 10.05; Rh 2.68 1.55 -9.74; Ta -0.50 2.02 10.02; N 5.30 -2.78 8.55; Ta 0.76 -2.99 10.02; Rh 2.78 -3.07 -9.69; Ta -3.38 1.27 10.01; Rh 4.09 -0.85 -9.81; Rh 8.07 -4.69 -5.33; Rh 6.76 -3.94 -7.51; Ta 3.64 -2.29 10.04; Ta -4.20 -1.58 10.02; N -6.69 2.24 8.52; Ta -2.55 4.16 10.04; Ta 0.34 4.89 10.04; Rh 5.36 1.42 -9.74; Rh 1.35 -5.48 -9.81; N 1.18 1.59 11.14; N 0.37 -1.30 11.24; N -8.76 4.39 5.72; N -1.77 0.84 11.24; N -5.84 5.12 8.52; Rh 5.46 -3.29 -9.69; N 3.20 -0.57 11.15; N -2.55 -2.09 11.24; Ta -7.51 5.58 7.13; Rh 3.93 -5.50 -9.69; Ta -6.29 0.57 10.01; Rh 6.76 -0.96 -9.68; N -0.89 3.66 11.25; Ta -5.43 3.44 10.01; N -4.67 0.09 11.14; N -3.81 2.92 11.15; N -5.43 -2.74 11.25; N -8.76 4.40 8.53; N -3.00 5.84 11.25; Rh 8.18 -3.23 -9.68; Rh 6.73 -5.53 -9.81; N -6.69 2.25 11.11; Ta -8.35 2.75 10.01; N -5.83 5.08 11.14; Ta -7.50 5.61 10.01; Rh 9.51 -5.51 -9.74; N -8.70 4.41 11.15"}, "notes_on_the_results": {"doubts": ["In PBEsol, at the interface, there's no value. Another form or spin state lies over 0.05 eV below r²SCAN's lowest there, in that method."]}, "run_times": ["relaxations with the learned potential PET-MAD, which propose the guest's sites, 3 runs (108 to 187 atoms): 84 to 537 s each on 16 vCPUs (AMD EPYC, Intel Xeon).", "r²SCAN relaxation, 4 runs (108 to 109 atoms): 135 to 240 s each on 8 vCPUs (AMD EPYC).", "r²SCAN single point, with a search for lower electronic states, in the DFT code, 13 runs (108 to 188 atoms): 35 to 323 s each on one H200.", "r²SCAN single point, with a search for lower electronic states, in the DFT code (109 atoms): 37 s on one H100.", "PBEsol stresses of the perfect crystal, for its lattice, in the DFT code (1 atoms): 6 s on 16 vCPUs (AMD EPYC).", "PBEsol single point, with a search for lower electronic states, in the DFT code, 2 runs (108 to 109 atoms): 25 to 26 s each on one H100.", "RPBE stresses of the perfect crystal, for its lattice, in the DFT code (1 atoms): 5 s on 16 vCPUs (AMD EPYC).", "RPBE single point, with a search for lower electronic states, in the DFT code, 8 runs (108 to 188 atoms): 22 to 98 s each on one H200.", "r²SCAN relaxation, 9 runs (187 to 188 atoms): 412 to 715 s each on 16 vCPUs (AMD EPYC, Intel Xeon).", "r²SCAN relaxation, 8 runs (187 to 188 atoms): 16 to 30 s each on one H200.", "r²SCAN single point, with a search for lower electronic states, in the DFT code, in which at least one calculation stopped for want of memory (187 atoms): 3,490 s on 16 vCPUs (AMD EPYC).", "PBEsol single point, with a search for lower electronic states, in the DFT code, 6 runs (187 to 188 atoms): 36 to 89 s each on one H200."]}